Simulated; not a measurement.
{"formula": "Ti3Mn2Ga3", "space_group": "P-62m", "property": "optical response and colour of a metal", "method": {"name": "r²SCAN", "program": "dft", "known_error": "In our tests on 21 metals, its reflectance near 633 nm missed the measured one by 4 percentage points in the median, but by 19 to 28 in copper, TiN and AuAl₂, and in an earlier test by 38 in VN."}, "notes": ["The spectrum is that of independent particles, without local fields or spin–orbit coupling. The free electrons' damping isn't calculated, but taken as 0.1 eV. The transitions between bands are smeared by 0.1 eV, and their lifetimes, which would smooth peaks and dips, are left out.", "A reflectance is a flat surface's at normal incidence, and the colour is that of its mirror reflection in daylight. They and ε are means over polarisations. The film is free-standing and has that mean ε, and the sunlight is AM1.5G. The sphere is far smaller than the wavelength, and a value for a range is a mean over photon energy.", "These are the figures of the magnetic order that is given, and can change much with that order. The plasma energy and colour can be far off if the moments are false.", "The lowest plasmon is taken as the first energy at which ε₁ rises through zero with an ε₂ under 2, or under 5 if that zero is sharp. The strongest peak of energy loss can lie far higher. Over 8 eV ε₁ often grazes zero, so the plasmon can be many eV wide, and another zero could have counted. Its energy hasn't been tested against measurement.", "The remaining notes are on the crystal's structure and ground state.", "r²SCAN can give a metal moments that are too large, or that the real one lacks, and can choose the wrong order."], "structure": {"cell": {"a": 6.702, "c": 3.171}, "sites": [["Ti", "3f", 0.4117, 0, 0], ["Mn", "2d", "1/3", "2/3", 0.5], ["Ga", "3g", 0.7623, 0, 0.5]], "relaxed_in": "r²SCAN", "starting_structure": "a calculated one from the Alexandria database"}, "values": {"unscreened_plasma_energy_of_free_electrons_eV": 3.27, "least_unscreened_plasma_energy_over_polarisations_eV": 2.32, "polarisation_of_plasmon_and_onset": "along c", "lowest_plasmon_eV": 16.36, "interband_onset_eV": null, "reflectance_percent": {"450 nm": 50, "550 nm": 53, "633 nm": 58, "650 nm": 59}, "permittivity_at_633_nm": {"ε1": -2.6, "ε2": 22}, "interband_ε2": {"0.5 eV": 53, "0.75 eV": 46, "1 eV": 45, "1.25 eV": 34, "1.5 eV": 35, "2 eV": 21, "3 eV": 16, "5 eV": 9.7}, "plasmonic_quality_−ε1/ε2_at_633_nm": 0.12, "colour_CIELAB": {"L*": 78, "a*": 2, "b*": 3, "C*": 4}, "sunlight_absorbed_by_an_opaque_piece_percent": 42, "daylight_through_a_10_nm_film_percent": 23, "width_of_hyperbolic_range_eV": 0.0, "absorption_of_a_small_sphere_in_water_um2_per_um3": {"400 to 700 nm": 14, "700 to 1350 nm": 4.0}, "mean_interband_ε2_from_800_to_2500_nm": 42}, "ground_state": {"method": "r²SCAN", "program": "dft", "energy_above_hull_meV_per_atom": 109, "magnetic_order": "ferrimagnetic"}, "notes_on_the_results": {"notes": ["The free electrons' plasma energy is 3.27 eV (2.3 across c and 4.6 along c). The plasmon is given for light polarised along c, where the crystal conducts best. That polarisation's ε₁ first rises through zero at 1.35 eV, but with an ε₂ of 33 that is too damped to count as a plasmon. The lowest zero that is sharp, or has little loss, is the plasmon at 16.36 eV.", "For light polarised along c, the ε₂ of the transitions between bands is already over 1 at 0.3 eV, the lowest energy that is looked at, so no onset is given. A clear window, in which it stays under 1 just above the plasmon, is looked for only where the plasmon lies under 5 eV.", "The absorption of a small sphere of it in water has no strong, clear peak between 0.5 and 5 eV, but rises to 54 μm² per μm³ by 5 eV. The sphere's plasmon needs ε₁ near −3.5 and a small ε₂.", "From 0.3 eV, the lowest energy that is looked at, to 1.34 eV, ε₁ is negative for one polarisation and positive for another, and that is the widest of several such stretches. But to count as hyperbolic it has to be larger in size than ε₂ in both, and no such range is 0.05 eV wide. Within that stretch it comes nearest at 0.68 eV, where ε is 25 + 47i across c and −26 + 58i along c."]}, "run_times": {"this_property": ["r²SCAN single point with independent-particle optics (8 atoms, 1,024 k-points, 120 bands, k·p interpolation between the k-points, spin-polarised): 7.0 min on 4 vCPUs (Intel Xeon)."]}}